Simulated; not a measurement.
{"formula": "Ca2GeSi2", "space_group": "C2/m", "property": "electric field gradients and quadrupole couplings", "method": {"name": "r²SCAN", "program": "dft", "known_error": "In our tests on 74 crystals, 83 quadrupole couplings of various elements lay typically 10% from the measured ones, and within 25% four times in five, though small ones can be far off."}, "notes": ["The gradients are for atoms at rest. Vzz is the tensor's principal value of largest size. A coupling is the size of eQVzz/h, for the isotope's tabulated quadrupole moment Q (Stone, IAEA, INDC(NDS)-0833, 2021). A site's number counts its element's sites in the structure's order."], "caution": "Some of these results are doubtful; see the notes after them.", "values": {"sites": {"Ca1": {"Vzz_1e21_V_per_m2": 1.4, "asymmetry": 0.42, "Vzz_axis": "at 64° to its shortest bond (to Ge)", "isotope": "43Ca", "quadrupole_coupling_size_MHz": 1.38, "highest_NQR_line_MHz": 0.29}, "Ca2": {"Vzz_1e21_V_per_m2": 1.06, "asymmetry": 0.71, "Vzz_axis": "along b", "isotope": "43Ca", "quadrupole_coupling_size_MHz": 1.04, "highest_NQR_line_MHz": 0.212}, "Ge": {"Vzz_1e21_V_per_m2": -6.39, "asymmetry": 0.81, "isotope": "73Ge", "quadrupole_coupling_size_MHz": 30.3, "highest_NQR_line_MHz": 4.77}, "Si1": {"Vzz_1e21_V_per_m2": 3.82, "asymmetry": 0.4}, "Si2": {"Vzz_1e21_V_per_m2": -3.75, "asymmetry": 0.71}}}, "structure": {"cell": {"a": 11.384, "b": 4.35, "c": 10.127, "beta": 115.38}, "sites": [["Ca", "4i", 0.1088, 0, 0.4104], ["Ca", "4i", 0.2728, 0, 0.8421], ["Ge", "4i", 0.478, 0, 0.1996], ["Si", "4i", 0.065, 0, 0.9372], ["Si", "4i", 0.3966, 0, 0.3892]], "relaxed_in": "r²SCAN", "starting_structure": "a calculated one from the Alexandria database"}, "ground_state": {"method": "r²SCAN", "program": "dft", "energy_above_hull_meV_per_atom": 96, "magnetic_order": "none"}, "notes_on_the_results": {"notes": ["At Ge, Si1 and Si2, a coarser mesh of k-points may change the gradient by up to a quarter, or by 0.04 × 10²¹ V/m² where it is small.", "Where the asymmetry is near 1, Vzz's sign and axis say little."]}, "run_times": {"this_property": ["r²SCAN single point with electric field gradients, 2 runs (10 atoms): 20 s (960 k-points) and 51 s (1,920 k-points) on 16 vCPUs (Intel Xeon)."]}}